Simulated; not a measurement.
{"series": "dissociative adsorption, as the cover of the other sites changes (reaction: PH₃(g) → PH₂* + H*; crystal: Si; face: (001)-2×1; at the two atoms of one dimer (bare Ge and bare Ge))", "what_changes": "the cover of the other sites", "about": "These values are gathered from the members' own records, and the series may have further members that aren't given here. A pair of members is compared in the methods that have both. The methods disagree on it if two put it in opposite orders, each by more than any stated margin, and it's otherwise too close to tell if one is within that margin. Signs are counted likewise. A percentage is null where the mean size is within the margin. Agreement between methods doesn't show that they're right.", "quantities": [{"quantity": "the barrier from the lowest earlier minimum on the surface to the saddle, in eV", "methods_and_checks": [{"for": ["H"], "about": "Plane-wave PAW DFT on slabs in the DFT code, with no zero-point terms. A learned potential proposed the structures, r²SCAN+rVV10 converged them, and any other method is a single point on those. This sort of step missed our check against measurements. Against 3 measured activation energies of hydrides' and HCl's sticking on Si(001) and Ge(001), with zero-point terms added and the lowest of our mechanisms for each, r²SCAN+rVV10 was off by 0.33 eV on average (98% of their mean size), and too low in each. On the same structures the error was 0.26 eV (77%) in HSE06-D3(BJ), 0.21 eV (62%) in rev-vdW-DF2, 0.19 eV (57%) in RPBE. An apparent activation energy of sticking is only a rough measure of the saddle's energy from the gas. RPBE has no dispersion term, so can put a state that dispersion binds, as it does a large adsorbed molecule, far too high. The methods' agreement is therefore also counted without it. A value “on a cluster” is a hybrid's on the slab, corrected to the named method on a cluster that is cut from it, and so isn't independent of that hybrid's."}, {"for": ["none"], "about": "Plane-wave PAW DFT on slabs in the DFT code, with no zero-point terms. A learned potential proposed the structures, r²SCAN+rVV10 converged them, and any other method is a single point on those. This sort of step missed our check against measurements. Against 3 measured activation energies of hydrides' and HCl's sticking on Si(001) and Ge(001), with zero-point terms added and the lowest of our mechanisms for each, r²SCAN+rVV10 was off by 0.33 eV on average (98% of their mean size), and too low in each. On the same structures the error was 0.26 eV (77%) in HSE06-D3(BJ), 0.21 eV (62%) in rev-vdW-DF2, 0.19 eV (57%) in RPBE. An apparent activation energy of sticking is only a rough measure of the saddle's energy from the gas. RPBE has no dispersion term, so can put a state that dispersion binds, as it does a large adsorbed molecule, far too high. The methods' agreement is therefore also counted without it."}], "members": [{"member": "H", "r²SCAN+rVV10": 0.74, "CCSD(T) on a cluster": 0.91, "HSE06-D3(BJ)": 0.84, "rev-vdW-DF2": 0.79, "RPBE": 0.79, "ωB97M-V": 1.05}, {"member": "none", "note": "Its own record lists a doubt.", "r²SCAN+rVV10": 1.06, "HSE06-D3(BJ)": 1.19, "rev-vdW-DF2": 1.1, "RPBE": 1.1}], "agreement": {"margin": 0.03, "all methods but CCSD(T) on a cluster and RPBE": {"on_each_member's_sign": {"agree": 2, "disagree": 0}, "on_each_pair's_order": {"agree": 1, "disagree": 0}}, "all methods": {"on_each_member's_sign": {"agree": 2, "disagree": 0}, "on_each_pair's_order": {"agree": 1, "disagree": 0}}, "HSE06-D3(BJ) against r²SCAN+rVV10": {"on_each_member's_sign": {"agree": 2, "disagree": 0}, "on_each_pair's_order": {"agree": 1, "disagree": 0}, "mean_difference": 0.115, "mean_absolute_difference_as_percent_of_the_mean_size": 12.8, "mean_absolute_difference_in_changes_between_members_as_percent_of_their_mean_size": 9.4}, "rev-vdW-DF2 against r²SCAN+rVV10": {"on_each_member's_sign": {"agree": 2, "disagree": 0}, "on_each_pair's_order": {"agree": 1, "disagree": 0}, "mean_difference": 0.045, "mean_absolute_difference_as_percent_of_the_mean_size": 5.0, "mean_absolute_difference_in_changes_between_members_as_percent_of_their_mean_size": 3.1}, "RPBE against r²SCAN+rVV10": {"on_each_member's_sign": {"agree": 2, "disagree": 0}, "on_each_pair's_order": {"agree": 1, "disagree": 0}, "mean_difference": 0.045, "mean_absolute_difference_as_percent_of_the_mean_size": 5.0, "mean_absolute_difference_in_changes_between_members_as_percent_of_their_mean_size": 3.1}}}, {"quantity": "the largest rise on the whole way from the reactants to the products, any desorption included, in eV", "methods_and_checks": [{"for": ["H"], "about": "Plane-wave PAW DFT on slabs in the DFT code, with no zero-point terms. A learned potential proposed the structures, r²SCAN+rVV10 converged them, and any other method is a single point on those. This sort of step missed our check against measurements. Against 3 measured activation energies of hydrides' and HCl's sticking on Si(001) and Ge(001), with zero-point terms added and the lowest of our mechanisms for each, r²SCAN+rVV10 was off by 0.33 eV on average (98% of their mean size), and too low in each. On the same structures the error was 0.26 eV (77%) in HSE06-D3(BJ), 0.21 eV (62%) in rev-vdW-DF2, 0.19 eV (57%) in RPBE. An apparent activation energy of sticking is only a rough measure of the saddle's energy from the gas. RPBE has no dispersion term, so can put a state that dispersion binds, as it does a large adsorbed molecule, far too high. The methods' agreement is therefore also counted without it. A value “on a cluster” is a hybrid's on the slab, corrected to the named method on a cluster that is cut from it, and so isn't independent of that hybrid's."}, {"for": ["none"], "about": "Plane-wave PAW DFT on slabs in the DFT code, with no zero-point terms. A learned potential proposed the structures, r²SCAN+rVV10 converged them, and any other method is a single point on those. This sort of step missed our check against measurements. Against 3 measured activation energies of hydrides' and HCl's sticking on Si(001) and Ge(001), with zero-point terms added and the lowest of our mechanisms for each, r²SCAN+rVV10 was off by 0.33 eV on average (98% of their mean size), and too low in each. On the same structures the error was 0.26 eV (77%) in HSE06-D3(BJ), 0.21 eV (62%) in rev-vdW-DF2, 0.19 eV (57%) in RPBE. An apparent activation energy of sticking is only a rough measure of the saddle's energy from the gas. RPBE has no dispersion term, so can put a state that dispersion binds, as it does a large adsorbed molecule, far too high. The methods' agreement is therefore also counted without it."}], "members": [{"member": "H", "r²SCAN+rVV10": 0.74, "CCSD(T) on a cluster": 0.91, "HSE06-D3(BJ)": 0.84, "rev-vdW-DF2": 0.79, "RPBE": 0.79, "ωB97M-V": 1.05}, {"member": "none", "note": "Its own record lists a doubt.", "r²SCAN+rVV10": 1.06, "HSE06-D3(BJ)": 1.19, "rev-vdW-DF2": 1.1, "RPBE": 1.1}], "agreement": {"margin": 0.03, "all methods but CCSD(T) on a cluster and RPBE": {"on_each_member's_sign": {"agree": 2, "disagree": 0}, "on_each_pair's_order": {"agree": 1, "disagree": 0}}, "all methods": {"on_each_member's_sign": {"agree": 2, "disagree": 0}, "on_each_pair's_order": {"agree": 1, "disagree": 0}}, "HSE06-D3(BJ) against r²SCAN+rVV10": {"on_each_member's_sign": {"agree": 2, "disagree": 0}, "on_each_pair's_order": {"agree": 1, "disagree": 0}, "mean_difference": 0.115, "mean_absolute_difference_as_percent_of_the_mean_size": 12.8, "mean_absolute_difference_in_changes_between_members_as_percent_of_their_mean_size": 9.4}, "rev-vdW-DF2 against r²SCAN+rVV10": {"on_each_member's_sign": {"agree": 2, "disagree": 0}, "on_each_pair's_order": {"agree": 1, "disagree": 0}, "mean_difference": 0.045, "mean_absolute_difference_as_percent_of_the_mean_size": 5.0, "mean_absolute_difference_in_changes_between_members_as_percent_of_their_mean_size": 3.1}, "RPBE against r²SCAN+rVV10": {"on_each_member's_sign": {"agree": 2, "disagree": 0}, "on_each_pair's_order": {"agree": 1, "disagree": 0}, "mean_difference": 0.045, "mean_absolute_difference_as_percent_of_the_mean_size": 5.0, "mean_absolute_difference_in_changes_between_members_as_percent_of_their_mean_size": 3.1}}}, {"quantity": "the saddle's energy from the gas, in eV", "methods_and_checks": [{"for": ["H"], "about": "Plane-wave PAW DFT on slabs in the DFT code, with no zero-point terms. A learned potential proposed the structures, r²SCAN+rVV10 converged them, and any other method is a single point on those. This sort of step missed our check against measurements. Against 3 measured activation energies of hydrides' and HCl's sticking on Si(001) and Ge(001), with zero-point terms added and the lowest of our mechanisms for each, r²SCAN+rVV10 was off by 0.33 eV on average (98% of their mean size), and too low in each. On the same structures the error was 0.26 eV (77%) in HSE06-D3(BJ), 0.21 eV (62%) in rev-vdW-DF2, 0.19 eV (57%) in RPBE. An apparent activation energy of sticking is only a rough measure of the saddle's energy from the gas. RPBE has no dispersion term, so can put a state that dispersion binds, as it does a large adsorbed molecule, far too high. The methods' agreement is therefore also counted without it. A value “on a cluster” is a hybrid's on the slab, corrected to the named method on a cluster that is cut from it, and so isn't independent of that hybrid's."}, {"for": ["none"], "about": "Plane-wave PAW DFT on slabs in the DFT code, with no zero-point terms. A learned potential proposed the structures, r²SCAN+rVV10 converged them, and any other method is a single point on those. This sort of step missed our check against measurements. Against 3 measured activation energies of hydrides' and HCl's sticking on Si(001) and Ge(001), with zero-point terms added and the lowest of our mechanisms for each, r²SCAN+rVV10 was off by 0.33 eV on average (98% of their mean size), and too low in each. On the same structures the error was 0.26 eV (77%) in HSE06-D3(BJ), 0.21 eV (62%) in rev-vdW-DF2, 0.19 eV (57%) in RPBE. An apparent activation energy of sticking is only a rough measure of the saddle's energy from the gas. RPBE has no dispersion term, so can put a state that dispersion binds, as it does a large adsorbed molecule, far too high. The methods' agreement is therefore also counted without it."}], "members": [{"member": "H", "r²SCAN+rVV10": -0.24, "CCSD(T) on a cluster": -0.04, "HSE06-D3(BJ)": -0.26, "rev-vdW-DF2": -0.07, "RPBE": 0.36, "ωB97M-V": 0.07}, {"member": "none", "note": "Its own record lists a doubt.", "r²SCAN+rVV10": -0.24, "HSE06-D3(BJ)": -0.22, "rev-vdW-DF2": -0.03, "RPBE": 0.4}], "agreement": {"margin": 0.03, "all methods but CCSD(T) on a cluster and RPBE": {"on_each_member's_sign": {"agree": 0, "disagree": 1, "too_close_to_tell": 1}, "on_each_pair's_order": {"agree": 0, "disagree": 0, "too_close_to_tell": 1}}, "all methods": {"on_each_member's_sign": {"agree": 0, "disagree": 2}, "on_each_pair's_order": {"agree": 0, "disagree": 0, "too_close_to_tell": 1}}, "HSE06-D3(BJ) against r²SCAN+rVV10": {"on_each_member's_sign": {"agree": 2, "disagree": 0}, "on_each_pair's_order": {"agree": 0, "disagree": 0, "too_close_to_tell": 1}, "mean_difference": 0.0, "mean_absolute_difference_as_percent_of_the_mean_size": 8.3, "mean_absolute_difference_in_changes_between_members_as_percent_of_their_mean_size": null}, "rev-vdW-DF2 against r²SCAN+rVV10": {"on_each_member's_sign": {"agree": 1, "disagree": 0, "too_close_to_tell": 1}, "on_each_pair's_order": {"agree": 0, "disagree": 0, "too_close_to_tell": 1}, "mean_difference": 0.19, "mean_absolute_difference_as_percent_of_the_mean_size": 79.2, "mean_absolute_difference_in_changes_between_members_as_percent_of_their_mean_size": null}, "RPBE against r²SCAN+rVV10": {"on_each_member's_sign": {"agree": 0, "disagree": 2}, "on_each_pair's_order": {"agree": 0, "disagree": 0, "too_close_to_tell": 1}, "mean_difference": 0.62, "mean_absolute_difference_as_percent_of_the_mean_size": 258.3, "mean_absolute_difference_in_changes_between_members_as_percent_of_their_mean_size": null}}}, {"quantity": "the adsorption energy, in eV", "methods_and_checks": [{"for": ["H"], "about": "Plane-wave PAW DFT on slabs in the DFT code, with no zero-point terms. A learned potential proposed the structures, r²SCAN+rVV10 converged them, and any other method is a single point on those. This sort of step missed our check against measurements. Against 3 measured activation energies of hydrides' and HCl's sticking on Si(001) and Ge(001), with zero-point terms added and the lowest of our mechanisms for each, r²SCAN+rVV10 was off by 0.33 eV on average (98% of their mean size), and too low in each. On the same structures the error was 0.26 eV (77%) in HSE06-D3(BJ), 0.21 eV (62%) in rev-vdW-DF2, 0.19 eV (57%) in RPBE. An apparent activation energy of sticking is only a rough measure of the saddle's energy from the gas. RPBE has no dispersion term, so can put a state that dispersion binds, as it does a large adsorbed molecule, far too high. The methods' agreement is therefore also counted without it. A value “on a cluster” is a hybrid's on the slab, corrected to the named method on a cluster that is cut from it, and so isn't independent of that hybrid's."}, {"for": ["none"], "about": "Plane-wave PAW DFT on slabs in the DFT code, with no zero-point terms. A learned potential proposed the structures, r²SCAN+rVV10 converged them, and any other method is a single point on those. This sort of step missed our check against measurements. Against 3 measured activation energies of hydrides' and HCl's sticking on Si(001) and Ge(001), with zero-point terms added and the lowest of our mechanisms for each, r²SCAN+rVV10 was off by 0.33 eV on average (98% of their mean size), and too low in each. On the same structures the error was 0.26 eV (77%) in HSE06-D3(BJ), 0.21 eV (62%) in rev-vdW-DF2, 0.19 eV (57%) in RPBE. An apparent activation energy of sticking is only a rough measure of the saddle's energy from the gas. RPBE has no dispersion term, so can put a state that dispersion binds, as it does a large adsorbed molecule, far too high. The methods' agreement is therefore also counted without it."}], "members": [{"member": "H", "r²SCAN+rVV10": -0.98, "CCSD(T) on a cluster": -0.96, "HSE06-D3(BJ)": -1.1, "rev-vdW-DF2": -0.85, "RPBE": -0.43, "ωB97M-V": -0.98}, {"member": "none", "note": "Its own record lists a doubt.", "r²SCAN+rVV10": -1.29, "HSE06-D3(BJ)": -1.42, "rev-vdW-DF2": -1.13, "RPBE": -0.7}], "agreement": {"margin": 0.03, "all methods but CCSD(T) on a cluster and RPBE": {"on_each_member's_sign": {"agree": 2, "disagree": 0}, "on_each_pair's_order": {"agree": 1, "disagree": 0}}, "all methods": {"on_each_member's_sign": {"agree": 2, "disagree": 0}, "on_each_pair's_order": {"agree": 1, "disagree": 0}}, "HSE06-D3(BJ) against r²SCAN+rVV10": {"on_each_member's_sign": {"agree": 2, "disagree": 0}, "on_each_pair's_order": {"agree": 1, "disagree": 0}, "mean_difference": -0.125, "mean_absolute_difference_as_percent_of_the_mean_size": 11.0, "mean_absolute_difference_in_changes_between_members_as_percent_of_their_mean_size": 3.2}, "rev-vdW-DF2 against r²SCAN+rVV10": {"on_each_member's_sign": {"agree": 2, "disagree": 0}, "on_each_pair's_order": {"agree": 1, "disagree": 0}, "mean_difference": 0.145, "mean_absolute_difference_as_percent_of_the_mean_size": 12.8, "mean_absolute_difference_in_changes_between_members_as_percent_of_their_mean_size": 9.7}, "RPBE against r²SCAN+rVV10": {"on_each_member's_sign": {"agree": 2, "disagree": 0}, "on_each_pair's_order": {"agree": 1, "disagree": 0}, "mean_difference": 0.57, "mean_absolute_difference_as_percent_of_the_mean_size": 50.2, "mean_absolute_difference_in_changes_between_members_as_percent_of_their_mean_size": 12.9}}}, {"quantity": "the reaction energy, in eV", "methods_and_checks": [{"for": ["H"], "about": "Plane-wave PAW DFT on slabs in the DFT code, with no zero-point terms. A learned potential proposed the structures, r²SCAN+rVV10 converged them, and any other method is a single point on those. This sort of step missed our check against measurements. Against 3 measured activation energies of hydrides' and HCl's sticking on Si(001) and Ge(001), with zero-point terms added and the lowest of our mechanisms for each, r²SCAN+rVV10 was off by 0.33 eV on average (98% of their mean size), and too low in each. On the same structures the error was 0.26 eV (77%) in HSE06-D3(BJ), 0.21 eV (62%) in rev-vdW-DF2, 0.19 eV (57%) in RPBE. An apparent activation energy of sticking is only a rough measure of the saddle's energy from the gas. RPBE has no dispersion term, so can put a state that dispersion binds, as it does a large adsorbed molecule, far too high. The methods' agreement is therefore also counted without it. A value “on a cluster” is a hybrid's on the slab, corrected to the named method on a cluster that is cut from it, and so isn't independent of that hybrid's."}, {"for": ["none"], "about": "Plane-wave PAW DFT on slabs in the DFT code, with no zero-point terms. A learned potential proposed the structures, r²SCAN+rVV10 converged them, and any other method is a single point on those. This sort of step missed our check against measurements. Against 3 measured activation energies of hydrides' and HCl's sticking on Si(001) and Ge(001), with zero-point terms added and the lowest of our mechanisms for each, r²SCAN+rVV10 was off by 0.33 eV on average (98% of their mean size), and too low in each. On the same structures the error was 0.26 eV (77%) in HSE06-D3(BJ), 0.21 eV (62%) in rev-vdW-DF2, 0.19 eV (57%) in RPBE. An apparent activation energy of sticking is only a rough measure of the saddle's energy from the gas. RPBE has no dispersion term, so can put a state that dispersion binds, as it does a large adsorbed molecule, far too high. The methods' agreement is therefore also counted without it."}], "members": [{"member": "H", "r²SCAN+rVV10": -1.84, "CCSD(T) on a cluster": -1.9, "HSE06-D3(BJ)": -1.92, "rev-vdW-DF2": -1.53, "RPBE": -1.15, "ωB97M-V": -1.93}, {"member": "none", "note": "Its own record lists a doubt.", "r²SCAN+rVV10": -1.66, "HSE06-D3(BJ)": -1.72, "rev-vdW-DF2": -1.34, "RPBE": -0.93}], "agreement": {"margin": 0.03, "all methods but CCSD(T) on a cluster and RPBE": {"on_each_member's_sign": {"agree": 2, "disagree": 0}, "on_each_pair's_order": {"agree": 1, "disagree": 0}}, "all methods": {"on_each_member's_sign": {"agree": 2, "disagree": 0}, "on_each_pair's_order": {"agree": 1, "disagree": 0}}, "HSE06-D3(BJ) against r²SCAN+rVV10": {"on_each_member's_sign": {"agree": 2, "disagree": 0}, "on_each_pair's_order": {"agree": 1, "disagree": 0}, "mean_difference": -0.07, "mean_absolute_difference_as_percent_of_the_mean_size": 4.0, "mean_absolute_difference_in_changes_between_members_as_percent_of_their_mean_size": 11.1}, "rev-vdW-DF2 against r²SCAN+rVV10": {"on_each_member's_sign": {"agree": 2, "disagree": 0}, "on_each_pair's_order": {"agree": 1, "disagree": 0}, "mean_difference": 0.315, "mean_absolute_difference_as_percent_of_the_mean_size": 18.0, "mean_absolute_difference_in_changes_between_members_as_percent_of_their_mean_size": 5.6}, "RPBE against r²SCAN+rVV10": {"on_each_member's_sign": {"agree": 2, "disagree": 0}, "on_each_pair's_order": {"agree": 1, "disagree": 0}, "mean_difference": 0.71, "mean_absolute_difference_as_percent_of_the_mean_size": 40.6, "mean_absolute_difference_in_changes_between_members_as_percent_of_their_mean_size": 22.2}}}]}